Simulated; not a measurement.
{"formula": "CeMgPa2O8", "space_group": "I-4m2", "property": "elastic stiffness", "method": {"name": "r²SCAN, from the stresses under strains of about 1% with the atoms relaxed, at 0 K", "program": "dft", "known_error": "In our tests of r²SCAN on semiconductors and insulators without moments, the bulk modulus was typically 6% from the measured one (167 crystals), and the shear modulus 4%, mostly too high (57), but no tested crystal had Pa."}, "notes": ["The constants are the independent ones, in Voigt's notation, with x along a and y in the plane of a and b.", "The first three moduli are a polycrystal's, as Hill's means of Reuss's and Voigt's bounds, and they give the sound speeds and the Debye temperature. The hydrostatic bulk modulus is a single crystal's, in the limit of zero pressure. The minimum conductivity is Cahill's estimate of what vibrations alone would carry in the same solid fully disordered, at high temperature, and isn't the crystal's.", "An elastically stable crystal can still have unstable vibrations.", "The values leave out spin–orbit coupling.", "The remaining notes are on the crystal's structure and ground state.", "Few compounds of Pa have been made, so a missing competing phase is likelier than usual.", "Where empty 5f levels set the gap, that in r²SCAN can be far narrower than a hybrid functional's, and we haven't tested it against measurement."], "caution": "Some of these results are doubtful; see the notes after them.", "values": {"bulk_modulus_GPa": 196, "shear_modulus_GPa": 64.0, "young_modulus_GPa": 173, "poisson_ratio": 0.35, "elastically_stable": true, "elastic_constants_GPa": {"C11": 378, "C12": 100, "C13": 99.9, "C33": 408, "C44": 36.0, "C66": 31.8}, "density_g_per_cm3": 8.3, "hydrostatic_bulk_modulus_GPa": 196, "bulk_modulus_bounds_GPa": [196, 196], "shear_modulus_bounds_GPa": [49.6, 78.3], "universal_anisotropy_index": 2.9, "bulk_over_shear_modulus": 3.06, "young_moduli_along_x_y_z_GPa": [337, 337, 366], "linear_compressibilities_along_x_y_z_per_TPa": [1.76, 1.76, 1.59], "longitudinal_sound_speed_km_per_s": 5.82, "transverse_sound_speed_km_per_s": 2.78, "mean_sound_speed_km_per_s": 3.12, "debye_temperature_K": 400, "minimum_lattice_thermal_conductivity_W_per_m_K": 1.2}, "structure": {"cell": {"a": 5.328, "c": 10.637}, "sites": [["Ce", "2a", 0, 0, 0], ["Mg", "2c", 0, 0.5, 0.25], ["Pa", "2b", 0, 0, 0.5], ["Pa", "2d", 0, 0.5, 0.75], ["O", "16j", 0.2427, 0.2489, 0.6255]], "relaxed_in": "r²SCAN", "starting_structure": "a calculated one from the Alexandria database"}, "ground_state": {"method": "r²SCAN", "program": "dft", "energy_above_hull_meV_per_atom": 2, "magnetic_order": "none"}, "notes_on_the_results": {"notes": ["The crystal is so anisotropic that its polycrystal's shear modulus, and what follows from that, is only a rough guide."]}, "run_times": {"this_property": ["r²SCAN relaxation in a fixed cell for the elastic constants, 4 runs (12 atoms, 147 k-points, 5 steps): 16 to 23 s each on 16 vCPUs (Intel Xeon), summing to 81 s.", "r²SCAN relaxation in a fixed cell for the elastic constants (12 atoms, 147 k-points, 2 steps): 25 s on 4 vCPUs (Intel Xeon).", "Together these used 23 vCPU-minutes."]}}